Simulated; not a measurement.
{"formula": "Ba2YWO6", "space_group": "R-3m", "property": "relaxed structure and formation energy", "method": {"name": "r²SCAN+U (U = 3 eV on W)", "program": "dft", "known_error": "On oxides and halides with a U in our tests, it missed measured formation enthalpies by 0.03 eV per atom and volumes by 1% on average. Its competing phases and elements may have used any of our builds. Put on one zero, their energies agreed within 0.13 meV per atom in nine of ten, but about one magnetic run in fifty ended in another state."}, "notes": ["A learned potential took the relaxation's first steps, and DFT finished it. No distortion of lower symmetry was looked for, except any that an order of spins or orbitals brings, so the crystal may be unstable against one.", "The values with spin–orbit coupling rest on a further run, with no atom moved and the spins started along c. All the others leave it out.", "The hull is built from a list of measured and predicted phases of these elements, in the same method. Most of those were relaxed by a learned potential and then loosely by DFT, which in a few left the potential's cell as it was.", "The energies of the metals with a U, and of O₂, F₂ and Cl₂, each have a shift that is fitted to measured formation enthalpies.", "The formation energy is relative to bcc Ba, hcp Y (ferromagnetic in r²SCAN, unlike the real metal; the moments lower that metal by about 40 meV per Y atom), W's fitted energy and O₂'s fitted energy.", "Its gap is called direct or indirect in the zone of the magnetic cell, which is twice as large as the crystal's primitive cell and folds its bands.", "The formation energy isn't corrected for spin–orbit coupling.", "The gap in r²SCAN+U may be too narrow, but a U on Mo or W can also open a gap in a crystal that is really a metal.", "The magnetic orders were compared without spin–orbit coupling, which is strong on W, and can change which is lowest.", "r²SCAN+U can choose the wrong magnetic order, or give one to a crystal that really has none.", "A U can give moments to a compound with one d electron that really has none, as it does the metal SrVO₃, and VO₂, whose ions really pair.", "With a U, an order of the d orbitals can distort a crystal far more than it really does."], "caution": "Some of these results are doubtful; see the notes after them.", "values": {"formation_energy_eV_per_atom": -3.157, "energy_above_hull_meV_per_atom": 1, "band_gap_eV": 1.0, "gap_is_direct": false, "least_direct_gap_eV": 1.42, "density_g_per_cm3": 7.16, "volume_Å3_per_atom": 14.93, "magnetic_order": "antiferromagnetic", "kind_of_order_is_decided_in_this_method": true, "net_moment_μB_per_formula_unit": 0.0, "band_gap_with_spin_orbit_eV": 0.9, "dimensions_of_bonding": 3, "is_polar": false, "nearest_neighbours_Å": {"W–O": 1.98, "Y–O": 2.23, "Ba–O": 2.95}, "neighbours": {"Ba": "12 O (3 at 2.95, 3 at 2.97 and 6 at 3.00 Å) [BaO₁₂ cuboctahedron]", "Y": "6 O at 2.23 Å [YO₆ octahedron]", "W": "6 O at 1.98 Å [WO₆ octahedron]", "O": "1 W at 1.98 Å, 1 Y at 2.23 Å and 4 Ba (1 at 2.95, 1 at 2.97 and 2 at 3.00 Å)"}, "shortest_distances_of_other_pairs_Å": {"Ba–W": 3.58, "Ba–Y": 3.61}, "lowest_mixture_of_other_formulas": [{"formula": "Ba3Y2WO9", "space_group": "P-3m1", "share_of_atoms": 0.5, "formation_energy_eV_per_atom": -3.293, "structure_is_by_analogy": true}, {"formula": "Ba6Y2W3O18", "space_group": "R-3m", "share_of_atoms": 0.483, "formation_energy_eV_per_atom": -3.128, "structure_is_by_analogy": true}, {"formula": "W", "share_of_atoms": 0.017}], "energy_above_that_mixture_meV_per_atom": 1}, "structure": {"cell": {"a": 5.994, "c": 14.393}, "sites": [["Ba", "6c", 0, 0, 0.2511], ["Y", "3a", 0, 0, 0], ["W", "3b", 0, 0, 0.5], ["O", "18h", 0.1581, 0.8419, 0.5769]], "relaxed_in": "r²SCAN+U (U = 3 eV on W)", "before_relaxation": {"source": "a guess, made by putting other elements into another crystal's structure, and relaxing or resizing it with learned potentials", "space_group": "Fm-3m", "cell": {"a": 8.395}, "sites": [["Ba", "8c", 0.25, 0.25, 0.25], ["Y", "4a", 0, 0, 0], ["W", "4b", 0.5, 0.5, 0.5], ["O", "24e", 0.2658, 0, 0]]}}, "notes_on_the_results": {"notes": ["The crystal's relaxation began in space group Fm-3m with 10 atoms in the primitive cell, and didn't keep that symmetry.", "Through its 12 O, Ba shares faces with 6 Ba, 4 Y and 4 W, and corners with 12 Ba. Through its 6 O, Y shares faces with 8 Ba, and corners with 6 W. Through its 6 O, W shares faces with 8 Ba, and corners with 6 Y.", "Another structure of this formula, one from the Materials Project in space group I4/mmm, lies 2 meV per atom below the crystal, which counts as a tie, and has nearly the same volume.", "The lowest calculated mixture of competing phases rests on the fitted energy of W, with which that metal's compounds are usually off by 0.1 eV for each of its atoms, and seldom by over 0.3. Alloys and other metal-rich compounds of W are left out in r²SCAN+U, and one of them might lower the mixture.", "Occupations of the d shells' natural orbitals, out of 1 for each spin, with U = 3 eV on W: W, majority 0.95, 0.37 × 2, 0.30 × 2 and minority 0.36 × 2, 0.27 × 2, 0.23.", "The electrons with a U may settle in several states, and this is the lowest that a search found in this cell. The orbitals with a U have less symmetry than the starting structure, and the atoms were free to follow."]}, "run_times": {"relaxation_and_ground_state": ["The learned potential PET-MAD, first guess at the structure, which DFT may not use (10 atoms): 12 s on 4 vCPUs (Intel Xeon).", "r²SCAN+U single point, 2 runs (10 atoms, 4×4×4 k-mesh, spin-polarised): 8 to 10 s each on 4 vCPUs (AMD EPYC).", "r²SCAN+U search for the lowest filling of the orbitals, 3 runs (spin-polarised, light settings): from 17 s (20 atoms, 15 k-points) to 52 s (10 atoms, 16 k-points) on 4 vCPUs (AMD EPYC), summing to 1.8 min.", "r²SCAN+U single point, 14 runs: from 5 s (10 atoms, 5×5×5 k-mesh, light settings) to 14 s (10 atoms, 400 k-points, spin-polarised) on 4 vCPUs (AMD EPYC), summing to 2.0 min.", "r²SCAN+U single point, 2 runs (20 atoms, 64 k-points, spin-polarised, light settings): 7 to 14 s each on 16 vCPUs.", "r²SCAN+U relaxation (10 atoms, 5×5×5 k-mesh, spin-polarised, 6 steps): 14 s on 4 vCPUs (AMD EPYC).", "r²SCAN+U relaxation, 5 runs (spin-polarised): from 4 s (10 atoms, 400 k-points, 2 steps) to 48 s (20 atoms, 200 k-points, 3 steps) on 16 vCPUs, summing to 1.9 min.", "r²SCAN+U single point with band energies, 4 runs (20 atoms, spin-polarised): from 12 s (24 k-points, bands at 14 k-points) to 1.9 min (200 k-points, bands at 78 k-points) on 16 vCPUs, summing to 2.9 min.", "r²SCAN+U+SOC single point with band energies (20 atoms, 24 k-points, bands at 14 k-points): 35 s on 16 vCPUs (Intel Xeon).", "Together these used 1.8 vCPU-hours."]}}